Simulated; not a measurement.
{"formula": "Ca3MnCl8", "space_group": "R-3m", "property": "electric field gradients and quadrupole couplings", "method": {"name": "r²SCAN+U+rVV10 (U = 1.7 eV on Mn)", "program": "dft", "known_error": "In our tests on 74 crystals, none a known magnet or with a U, 83 quadrupole couplings lay typically 10% from the measured ones, but small ones can be far off, and in four salts with nearly degenerate d orbitals Fe's Mössbauer splittings were mostly 1.6 to 3 times too large."}, "notes": ["The gradients are for atoms at rest. Vzz is the tensor's principal value of largest size. A coupling is the size of eQVzz/h, for the isotope's tabulated quadrupole moment Q (Stone, IAEA, INDC(NDS)-0833, 2021). A site's number counts its element's sites in the structure's order.", "The gradients are those of the magnetic state, whose order, uneven filling of the orbitals or slight distortion can give a site a gradient or an asymmetry that the structure's symmetry forbids. Where it makes a site's atoms differ, the largest is given. An NQR line leaves out the hyperfine field of that order, which would split it.", "The remaining notes are on the crystal's structure and ground state.", "In our tests on five chlorides and bromides, the gap in r²SCAN with a U was up to 1.5 eV too narrow.", "r²SCAN+U+rVV10 can choose the wrong magnetic order, or give one to a crystal that really has none."], "values": {"sites": {"Ca": {"Vzz_1e21_V_per_m2": 1.71, "asymmetry": 0.04, "isotope": "43Ca", "quadrupole_coupling_size_MHz": 1.68, "highest_NQR_line_MHz": 0.361}, "Mn": {"Vzz_1e21_V_per_m2": 1.2, "asymmetry": 0.0, "isotope": "55Mn", "quadrupole_coupling_size_MHz": 9.6, "highest_NQR_line_MHz": 2.88}, "Cl1": {"Vzz_1e21_V_per_m2": -0.99, "asymmetry": 0.0, "Vzz_axis": "along c", "isotope": "35Cl", "quadrupole_coupling_size_MHz": 1.95, "highest_NQR_line_MHz": 0.973}, "Cl2": {"Vzz_1e21_V_per_m2": 4.02, "asymmetry": 0.39, "Vzz_axis": "at 16° to its shortest bond (to Mn)", "isotope": "35Cl", "quadrupole_coupling_size_MHz": 7.95, "highest_NQR_line_MHz": 4.07}}}, "structure": {"cell": {"a": 7.982, "c": 17.13}, "sites": [["Ca", "9d", 0.5, 0, 0.5], ["Mn", "3b", 0, 0, 0.5], ["Cl", "6c", 0, 0, 0.2486], ["Cl", "18h", 0.1574, 0.8426, 0.5809]], "relaxed_in": "r²SCAN+U+rVV10 (U = 1.7 eV on Mn)", "starting_structure": "a calculated one from the Alexandria database"}, "ground_state": {"method": "r²SCAN+U+rVV10", "program": "dft", "energy_above_hull_meV_per_atom": 34, "magnetic_order": "antiferromagnetic"}, "notes_on_the_results": {"notes": ["By Löwdin's projections, Cl1's p orbital along the axis of Vzz holds 1.85 electrons, and the two across it 1.83 each on average; Cl2's p orbital along the axis of Vzz holds 1.84 electrons, and the two across it 1.87 each on average. These counts move charge from anions to cations, so they compare only between sites with like neighbours, and to about 0.03 electron. In our tests an imbalance of under 0.2 electron followed the gradient poorly.", "The remaining notes are on the crystal's structure and ground state.", "The spins lie 7.3 Å or more apart and hardly couple, so they would be paramagnetic at all but the lowest temperatures."]}, "run_times": {"this_property": ["r²SCAN+U+rVV10 single point with electric field gradients (24 atoms, 108 k-points, spin-polarised): 23 s on 16 vCPUs (AMD EPYC).", "r²SCAN+U+rVV10 single point (24 atoms, 108 k-points, spin-polarised): 31 s on 16 vCPUs (AMD EPYC).", "Together these used 14 vCPU-minutes."]}}